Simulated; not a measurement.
{"material": "amorphous Al₄₆Hf₃₁Si₁₈Ti₅ oxide", "family": "amorphous high-κ oxides", "design": {"base": "Al", "second": "Ti", "second_percent": 5, "third": "Hf", "third_percent": 31, "fourth": "Si", "fourth_percent": 18, "nitrogen": 0}, "nominal_atomic_percent": {"Al": 16.61, "Hf": 11.19, "O": 63.9, "Si": 6.5, "Ti": 1.81}, "method": "One cell of this glass, which learned potentials quenched from the melt and DFT then relaxed. One cell's values scatter about the glass's. Springs kept the hot anions from pairing. So fast a quench leaves more disorder than a real glass has, and the composition may really crystallise or unmix. VASP then calculated the cells in r²SCAN+rVV10 at one k-point, without spin. A cell counts as relaxed if no force is over 0.15 eV/Å. A learned potential proposes how the ions follow a strain or a field, and directions in which it slides are pinned. That can leave one cell's modulus a fifth too high. The moduli are Voigt's averages, an upper bound. Neighbours are counted within 1.32 times the cation's usual distance to its three nearest anions, and their means are over the cations. The mean bond length averages each kind of bond's median. The formation energy is from the elements' crystals and molecules, whose runs had their own cutoff and k-meshes, with no correction. The electrons' responses are plain r²SCAN's. The spectrum is of independent electrons on a finer mesh, with the empty bands raised by HSE06's shift. Tauc's line is fitted where α is 30,000 to 200,000 per cm, and no gap is given where it ends well below the cells' lowest transitions. The index is at 633 nm, from ε∞ in a finite field, with that spectrum's dispersion.", "check_against_measurements": {"summary": "Against measurements on dense films and bulk glasses of oxides and oxynitrides, this method's mean error, and its root-mean-square error in a change, were: density 1% low and 5% (45 cases); Young's modulus 18% low and 21% (29 cases); index 1% high and 3% (34 cases); dielectric constant κ 3% low and 37% (76 cases); Tauc gap 13% low and 23% (31 cases, and 1 with no value). Over amorphous materials of all sorts, they were 1% high and 2% for 50 bond lengths, and 1% high and 13% for 53 coordination numbers. No formation energy or thermal conductivity was compared.", "properties": {"density": {"bar": "met", "least_change_taken_as_resolved": "12%"}, "Young's modulus": {"bar": "missed, with an error in a change of 21% (23% among films), against a bar of 11% and 64% for predicting no change", "least_change_taken_as_resolved": "26%"}, "refractive index": {"bar": "missed, with an error in a change of 4.1% among films, against a bar of 3.5% and 19% for predicting no change", "least_change_taken_as_resolved": "7%"}, "dielectric constant κ": {"bar": "missed, with an error in a change of 37% (45% among films), against a bar of 15% and 90% for predicting no change", "least_change_taken_as_resolved": "57%"}, "Tauc gap": {"bar": "missed, with an error in a change of 23%, against a bar of 9% and 39% for predicting no change", "least_change_taken_as_resolved": "26%"}, "mean bond length": {"bar": "missed, with an error in a change of 2.7% among films, against a bar of 2% and 22% for predicting no change", "least_change_taken_as_resolved": "4%"}, "mean coordination number": {"bar": "missed, with an error in a change of 13% (15% among films), against a bar of 10% and 69% for predicting no change", "least_change_taken_as_resolved": "17%"}}}, "atoms_in_the_cell": {"Al": 16, "Hf": 11, "O": 62, "Si": 6, "Ti": 2}, "density_g_per_cm3": 5.183, "youngs_modulus_gpa": 138.4, "mean_coordination": 4.886, "mean_bond_length_angstrom": 1.911, "formation_energy_ev_per_atom": -3.347, "bulk_modulus_gpa": 108.899, "shear_modulus_gpa": 53.719, "failures": [], "structure_from_the_learned_potential": {"cubic_cell_side_angstrom": 10.553, "positions_angstrom": {"Al": [[4.639, 7.298, 8.666], [2.706, 8.874, 9.949], [10.546, 7.782, 8.136], [4.192, 1.182, 10.173], [5.026, 10.173, 7.964], [7.749, 4.292, 9.789], [4.139, 6.526, 1.246], [6.886, 10.045, 10.402], [6.431, 2.218, 1.12], [0.559, 4.494, 7.185], [6.594, 5.976, 3.292], [8.405, 0.95, 2.312], [0.932, 6.442, 5.582], [4.718, 4.189, 9.854], [8.538, 7.496, 4.777], [5.22, 10.156, 5.12]], "Hf": [[5.936, 5.522, 6.682], [6.075, 2.867, 4.406], [7.662, 8.687, 7.568], [9.509, 4.409, 4.292], [3.119, 3.118, 1.93], [2.468, 2.316, 7.685], [2.932, 4.144, 5.063], [1.016, 1.699, 4.002], [1.082, 0.475, 0.965], [4.094, 7.547, 4.78], [2.185, 9.777, 7.054]], "O": [[5.559, 0.399, 9.427], [6.301, 3.54, 10.492], [2.585, 6.224, 4.877], [3.734, 7.404, 10.291], [3.711, 0.705, 7.401], [7.755, 8.555, 0.555], [9.19, 3.395, 10.212], [7.336, 4.168, 8.022], [9.758, 9.271, 7.422], [1.811, 3.563, 3.343], [5.632, 9.605, 1.124], [6.17, 9.882, 6.633], [4.934, 3.983, 5.938], [9.409, 4.121, 6.578], [3.763, 8.954, 8.353], [6.191, 8.185, 8.768], [7.324, 2.603, 5.911], [4.362, 3.685, 3.409], [7.702, 5.868, 10.455], [2.802, 0.136, 10.236], [7.567, 7.072, 6.257], [10.197, 0.796, 2.377], [9.839, 4.799, 2.367], [7.465, 4.645, 4.086], [4.579, 7.003, 6.818], [0.715, 3.343, 8.575], [5.719, 6.516, 1.905], [2.315, 1.209, 2.453], [5.203, 1.181, 4.54], [7.966, 10.172, 8.918], [9.824, 2.487, 4.303], [1.107, 0.774, 7.771], [1.244, 2.532, 0.473], [4.671, 1.923, 1.151], [5.495, 6.155, 4.67], [3.633, 9.38, 5.58], [1.144, 8.23, 5.911], [1.378, 6.391, 2.048], [3.798, 2.732, 9.295], [7.662, 10.097, 2.988], [0.838, 4.62, 5.382], [0.629, 5.006, 0.043], [7.71, 7.309, 3.282], [0.979, 8.678, 3.383], [8.994, 7.498, 8.956], [7.583, 0.961, 0.679], [9.931, 6.459, 4.723], [7.213, 2.34, 2.706], [1.415, 8.607, 8.716], [2.474, 4.256, 7.128], [5.082, 5.496, 8.712], [0.482, 6.264, 7.373], [1.695, 8.896, 0.962], [5.509, 8.841, 3.98], [9.303, 9.052, 4.881], [2.286, 2.252, 5.584], [3.796, 4.774, 0.754], [0.982, 0.019, 5.185], [8.921, 1.873, 7.85], [3.399, 7.604, 2.599], [9.818, 7.079, 0.866], [10.288, 0.328, 10.099]], "Si": [[0.328, 9.155, 4.791], [1.826, 7.92, 2.26], [8.486, 7.251, 10.51], [0.052, 5.765, 1.357], [0.239, 3.497, 10.139], [8.25, 3.117, 7.094]], "Ti": [[9.671, 0.342, 8.448], [6.624, 8.813, 2.387]]}}, "structure_relaxed_by_dft": {"cubic_cell_side_angstrom": 10.537, "positions_angstrom": {"Al": [[4.633, 7.286, 8.646], [2.701, 8.858, 9.932], [10.528, 7.769, 8.118], [4.189, 1.177, 10.151], [5.027, 10.14, 7.946], [7.73, 4.282, 9.771], [4.13, 6.514, 1.241], [6.882, 10.032, 10.38], [6.422, 2.215, 1.117], [0.568, 4.484, 7.176], [6.578, 5.961, 3.283], [8.396, 0.959, 2.322], [0.932, 6.427, 5.568], [4.705, 4.188, 9.836], [8.523, 7.48, 4.755], [5.205, 10.142, 5.095]], "Hf": [[5.939, 5.507, 6.669], [6.057, 2.868, 4.398], [7.658, 8.69, 7.534], [9.494, 4.393, 4.294], [3.113, 3.106, 1.922], [2.476, 2.315, 7.671], [2.935, 4.145, 5.049], [1.027, 1.695, 4.002], [1.085, 0.458, 0.976], [4.089, 7.532, 4.788], [2.177, 9.766, 7.046]], "O": [[5.557, 0.395, 9.407], [6.283, 3.531, 10.469], [2.576, 6.215, 4.863], [3.727, 7.391, 10.273], [3.709, 0.702, 7.399], [7.741, 8.551, 0.551], [9.176, 3.395, 10.2], [7.319, 4.165, 8.002], [9.746, 9.255, 7.395], [1.806, 3.553, 3.336], [5.616, 9.584, 1.121], [6.163, 9.873, 6.602], [4.928, 3.966, 5.936], [9.397, 4.115, 6.569], [3.754, 8.936, 8.34], [6.173, 8.201, 8.736], [7.316, 2.587, 5.895], [4.356, 3.692, 3.4], [7.676, 5.862, 10.422], [2.798, 0.134, 10.222], [7.559, 7.056, 6.241], [10.189, 0.781, 2.388], [9.814, 4.767, 2.359], [7.449, 4.644, 4.106], [4.573, 6.987, 6.804], [0.725, 3.336, 8.564], [5.707, 6.478, 1.893], [2.32, 1.2, 2.45], [5.176, 1.181, 4.509], [7.964, 10.155, 8.899], [9.804, 2.47, 4.298], [1.105, 0.781, 7.764], [1.246, 2.527, 0.484], [4.666, 1.912, 1.15], [5.481, 6.136, 4.661], [3.625, 9.369, 5.574], [1.136, 8.214, 5.908], [1.363, 6.377, 2.07], [3.798, 2.729, 9.284], [7.643, 10.094, 3.002], [0.839, 4.603, 5.37], [0.634, 5.006, 0.042], [7.693, 7.295, 3.264], [0.982, 8.683, 3.382], [8.979, 7.497, 8.941], [7.575, 0.955, 0.689], [9.92, 6.448, 4.7], [7.204, 2.353, 2.701], [1.405, 8.602, 8.704], [2.478, 4.259, 7.117], [5.079, 5.491, 8.695], [0.475, 6.253, 7.358], [1.686, 8.873, 0.956], [5.5, 8.814, 3.973], [9.275, 9.04, 4.872], [2.293, 2.252, 5.575], [3.776, 4.767, 0.747], [0.977, 0.022, 5.198], [8.909, 1.88, 7.853], [3.398, 7.592, 2.596], [9.787, 7.065, 0.881], [10.273, 0.336, 10.09]], "Si": [[0.319, 9.146, 4.792], [1.823, 7.907, 2.264], [8.466, 7.243, 10.491], [0.045, 5.75, 1.364], [0.245, 3.491, 10.125], [8.236, 3.11, 7.081]], "Ti": [[9.673, 0.346, 8.435], [6.612, 8.809, 2.382]]}}, "run_times": ["melt and quench on the learned potential PET-MAD-S 1.6 (with VASP's single points, to correct its pressure), 6 runs (97 to 102 atoms): 3,020 to 7,319 s each on 4 vCPUs (AMD EPYC, Intel Xeon).", "r²SCAN+rVV10 relaxation in VASP, 6 runs (97 to 102 atoms): 266 to 1,502 s each on 16 vCPUs (AMD EPYC, Intel Xeon).", "r²SCAN response to a field in VASP, 4 runs (97 to 102 atoms): 1,308 to 2,077 s each on 16 vCPUs (AMD EPYC).", "r²SCAN+rVV10 force constants in VASP, 4 runs (97 to 102 atoms): 507 to 1,173 s each on 16 vCPUs (AMD EPYC, Intel Xeon).", "r²SCAN+rVV10 elastic constants in VASP, 6 runs (97 to 102 atoms): 657 to 1,997 s each on 16 vCPUs (AMD EPYC, Intel Xeon).", "HSE06 levels in VASP, 4 runs (97 to 102 atoms): 182 to 725 s each on 16 vCPUs (AMD EPYC).", "r²SCAN optical spectrum in VASP, 4 runs (97 to 102 atoms): 647 to 880 s each on 16 vCPUs (AMD EPYC)."]}